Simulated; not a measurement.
{"formula": "Hf3Au2In3", "space_group": "P-62m", "property": "orbital make-up of the electronic states", "method": {"name": "r²SCAN, with Löwdin's projections of the states", "program": "our DFT code", "known_error": "In our tests on 61 crystals, our DFT code and VASP agreed within 0.05 eV on a centre and 1 point on a share nine times in ten, but another choice of orbitals often changes a share by 10 to 60% of itself, and typically moves a centre by 0.1 eV, or by 0.3 for an early metal's d and 0.7 for a metal's p."}, "notes": ["Our DFT code projects the states on free atoms' orbitals, made orthogonal by Löwdin's method, and our own script averages over energy, so counts and shares are approximate.", "A shell's centre is the mean energy of the middle 80% of its filled states, over all its element's atoms, and its marks are the means around their 10% and 90% points. Its count includes its share of the bonds, so a formally empty shell has one too.", "Energies are from the Fermi level, and states are counted down to −12 eV, or −17 for Hf 5d, In 5s and In 5p. A shell may have gaps between its marks, so its centre is a mean and needn't be a level. Weight in a distant band can pull a mark far out, and the centre too.", "Densities of states are of both spins, and are converged to about 5%, except beside narrow peaks and in dips. Those at the Fermi level are averaged over about 0.1 eV, so beside a steep edge they take in its tail.", "The rest of the states lies in shells that aren't named, such as most elements' outer s, or in no orbital, as between the atoms. Most metals' empty p shells aren't projected on, so their neighbours' counts and shares take in part of that weight.", "These states are calculated without spin–orbit coupling, which would split Au 5d, Hf 5d and In 5p."], "values": {"filled_shells": {"Hf 5d": {"electrons_per_atom": 3.1, "centre_eV": -2.42, "lower_mark_eV": -6.4, "upper_mark_eV": -0.2}, "Au 5d": {"electrons_per_atom": 9.4, "centre_eV": -5.69, "lower_mark_eV": -6.5, "upper_mark_eV": -4.2}, "In 5s": {"electrons_per_atom": 1.1, "centre_eV": -6.05, "lower_mark_eV": -8.8, "upper_mark_eV": -2.3}, "In 5p": {"electrons_per_atom": 2.3, "centre_eV": -3.21, "lower_mark_eV": -7.3, "upper_mark_eV": -0.8}}, "states_at_the_fermi_level_per_eV_per_atom": 0.56, "mean_states_per_eV_per_atom_in_ranges_from_the_fermi_level": {"−1.5 to 0 eV": 0.6, "−0.3 to 0 eV": 0.71, "0 to 0.3 eV": 0.42, "0 to 1.5 eV": 0.49}, "shares_at_the_fermi_level_percent": {"Hf 5d": 71, "In 5p": 13, "Au 5d": 7, "In 5s": 2, "the rest": 8}, "states_at_the_fermi_level_per_eV_per_atom_of_its_element": {"Hf 5d": 1.04, "Au 5d": 0.16, "In 5s": 0.029, "In 5p": 0.19}}, "structure": {"cell": {"a": 7.734, "c": 3.203}, "sites": [["Hf", "3f", 0.398, 0, 0], ["Au", "2d", "1/3", "2/3", 0.5], ["In", "3g", 0.7662, 0, 0.5]], "relaxed_in": "r²SCAN", "starting_structure": "a calculated one from the Alexandria database"}, "ground_state": {"method": "r²SCAN", "program": "our DFT code", "energy_above_hull_meV_per_atom": 62, "magnetic_order": "none"}, "notes_on_the_results": {"notes": ["Within 1.5 eV of the Fermi level the density of states, per eV and atom and averaged over about 0.1 eV, is highest (0.94) at the upper end of that range. Within 1.5 eV of the Fermi level it is lowest (0.25) at +1.15 eV."]}, "run_times": {"this_property": ["Our DFT code, r²SCAN single point with density of states (8 atoms, 396 k-points, 2,000-point k-mesh for the density of states): 1.7 min on 4 vCPUs (AMD EPYC)."]}}